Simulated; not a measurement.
{"formula": "Ti2Fe2CoIrGa2", "space_group": "P-4m2", "property": "a calculation that gave no result", "of": {"calculation": "magnetocrystalline anisotropy", "settings": {"functional": "r2SCAN", "self-consistent": false}}, "method": {"name": "magnetocrystalline anisotropy, for the crystal as relaxed in r²SCAN", "program": "dft"}, "notes": ["The remaining notes are on the crystal's structure and ground state.", "r²SCAN puts the magnetic metals Cr, Fe and Co too low in energy beside many of their compounds, so one that has been made can seem unstable, most of all where that element is among its competing phases."], "caution": "The crystal's structure or ground state is in some doubt; see the notes after the results.", "structure": {"cell": {"a": 4.144, "c": 5.874}, "sites": [["Ti", "2g", 0, 0.5, 0.2433], ["Fe", "1a", 0, 0, 0], ["Fe", "1c", 0.5, 0.5, 0.5], ["Co", "1b", 0.5, 0.5, 0], ["Ir", "1d", 0, 0, 0.5], ["Ga", "2g", 0, 0.5, 0.7595]], "relaxed_in": "r²SCAN", "starting_structure": "a calculated one from the Open Quantum Materials Database"}, "ground_state": {"method": "r²SCAN", "program": "dft", "energy_above_hull_meV_per_atom": 60, "magnetic_order": "antiferromagnetic"}, "notes_on_the_results": {"notes": ["The anisotropy is not settled, since the spins' response to spin–orbit coupling comes out unstable. An unstable response may be the method's fault, or the calculated collinear order may be no minimum.", "The remaining notes are on the crystal's structure and ground state.", "DFT often gives a metal weak moments that the real one lacks, so this one's may not be real."]}, "run_times": {"this_calculation": ["r²SCAN single point with force-theorem magnetic anisotropy, stopped by an error, 3 runs (16 atoms, 250 k-points, spin-polarised): 2.2 to 4.5 min each on 16 vCPUs (AMD EPYC), summing to 9.8 min."]}}